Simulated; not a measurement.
{"formula": "Li2SrSiO4", "space_group": "P3_121", "property": "lattice thermal conductivity", "of": {"temperature_K": 600}, "method": {"name": "the phonons' Boltzmann equation with three-phonon, four-phonon and isotope scattering, and wave-like tunnelling between branches, on forces from r²SCAN", "program": "The DFT code, phono3py 4.13 and FourPhonon 1.3, with our own scripts for the force constants", "known_error": "In our test of r²SCAN near 300 K on 7 crystals with such strongly damped phonons, it was typically a factor of 1.4 from the measured value, and mostly too low."}, "notes": ["The crystal is taken as perfectly ordered, and any mixing of its elements on one kind of site, as in a solid solution, would usually lower the conductivity, and greatly if their masses differ widely.", "The conductivity is a mean over directions, for the perfect lattice as it is at 0 K, whether or not that survives to this temperature.", "The force constants were fitted to the forces in 58 randomly displaced supercells, with Born charges found by perturbation theory with r²SCAN.", "The strongest bonds set the cubic forces' share, which says little of a loosely held atom.", "The carriers' medians are weighted by the heat that each mode carries, and that of the free path needn't be the product of the other two. These medians follow whichever modes still carry the heat, so more scattering can raise them.", "Branches are counted from the lowest at each wavevector.", "The phonons' mesh has 243 wavevectors, and a listed mode's share of the heat is that of all its equivalent wavevectors together. The modes nearest Γ also stand for the longer waves that the mesh misses, so their shares, and those of the lowest frequencies, depend on the mesh.", "Tunnelling between branches is in the conductivity, and is left out of the shares of the heat and of the medians.", "An element's sites are numbered in the order in which the structure lists them.", "Wavevectors q are in the reciprocal axes of the conventional cell.", "The remaining notes are on the crystal's structure and ground state.", "The gap in r²SCAN is typically 20 to 30% too narrow, by our tests."], "caution": "Some of these results are doubtful; see the notes after them.", "values": {"conductivity_W_per_m_K": 2.2, "conductivity_by_axis_W_per_m_K": {"a": 2.2, "b": 2.2, "c": 2.2}, "isotopically_pure_conductivity_W_per_m_K": 2.2, "conductivity_in_100_nm_grains_W_per_m_K": 1.9, "frequency_below_which_heat_is_carried_in_100_nm_grains_cm-1": {"50%": 74, "90%": 248}, "percent_of_heat_by_the_lowest_three_branches_in_100_nm_grains": 65, "lattice_thermal_diffusivity_mm2_per_s": 0.66, "isochoric_heat_capacity_MJ_per_m3_K": 3.29, "heat_carriers": {"median_free_path_nm": 11, "median_speed_km_per_s": 3.7, "median_lifetime_ps": 3.2, "percent_of_heat_capacity_that_carries_half_the_heat": 0.46}, "frequency_below_which_heat_is_carried_cm-1": {"50%": 66, "90%": 220}, "percent_of_heat_by_frequency_cm-1": {"0 to 50": 20, "50 to 100": 55, "100 to 150": 10, "150 to 200": 4, "200 to 250": 3, "250 to 300": 3, "300 to 350": 1, "over 350": 4}, "percent_of_heat_by_branch": {"1": 25, "2": 27, "3": 17, "4": 4, "5": 8, "6": 1, "7 to 72": 19}, "modes_that_carry_the_most_heat": [{"branch": 3, "at": "q = (1/9, 0, 0)", "equivalent_wavevectors": 6, "frequency_cm-1": 58, "speed_km_per_s": 6.5, "lifetime_ps": 5.0, "percent_of_heat": 8.9}, {"branch": 2, "at": "q = (1/9, 0, 0)", "equivalent_wavevectors": 6, "frequency_cm-1": 36, "speed_km_per_s": 4.1, "lifetime_ps": 8.7, "percent_of_heat": 6.2}, {"branch": 1, "at": "q = (1/9, 0, 0)", "equivalent_wavevectors": 6, "frequency_cm-1": 34, "speed_km_per_s": 4.0, "lifetime_ps": 9.3, "percent_of_heat": 6.2}, {"branch": 2, "at": "q = (0, 1/9, 1/3)", "equivalent_wavevectors": 6, "frequency_cm-1": 52, "speed_km_per_s": 3.9, "lifetime_ps": 6.5, "percent_of_heat": 4.1}, {"branch": 3, "at": "q = (0, 0, 1/3)", "equivalent_wavevectors": 2, "frequency_cm-1": 65, "speed_km_per_s": 6.0, "lifetime_ps": 5.1, "percent_of_heat": 3.4}, {"branch": 5, "at": "q = (1/9, 0, 1/3)", "equivalent_wavevectors": 6, "frequency_cm-1": 87, "speed_km_per_s": 5.6, "lifetime_ps": 2.5, "percent_of_heat": 3.2}, {"branch": 2, "at": "q = (1/9, 0, 1/3)", "equivalent_wavevectors": 6, "frequency_cm-1": 52, "speed_km_per_s": 3.9, "lifetime_ps": 5.1, "percent_of_heat": 3.2}, {"branch": 1, "at": "q = (0, 1/9, 1/3)", "equivalent_wavevectors": 6, "frequency_cm-1": 51, "speed_km_per_s": 3.9, "lifetime_ps": 4.9, "percent_of_heat": 3.0}], "heat_capacity_weighted_anharmonic_linewidth_percent_of_frequency": 4.4, "cubic_forces_at_classical_thermal_displacements_percent_of_harmonic": 23, "four_phonon_percent_of_heat_carrying_phonons_scattering": 9, "tunnelling_percent_of_conductivity": 30}, "structure": {"cell": {"a": 5.014, "c": 12.435}, "sites": [["Li", "6c", 0.0724, 0.4093, 0.4208], ["Sr", "3a", 0.4178, 0, "1/3"], ["Si", "3b", 0.2778, 0, "5/6"], ["O", "6c", 0.0352, 0.4856, 0.0602], ["O", "6c", 0.0679, 0.7612, 0.4963]], "relaxed_in": "r²SCAN", "starting_structure": "a calculated one from the Materials Project"}, "ground_state": {"method": "r²SCAN", "program": "dft", "energy_above_hull_meV_per_atom": 0, "magnetic_order": "none"}, "notes_on_the_results": {"notes": ["The conductivity would be 7% higher without four-phonon scattering, and unchanged in the relaxation-time approximation.", "Our own correction for the longest sound waves, which phono3py's mesh samples poorly, gives 14% of the conductivity.", "The grains' walls are taken to scatter every phonon. The conductivity in grains includes 0.65 W/(m K) of tunnelling, which was calculated again with the walls' scattering added to the modes' widths.", "Tunnelling isn't calculated again for the mean values without four-phonon scattering and with one isotope of each element, but is held at 0.65 W/(m K).", "By the fitted force constants, the lowest optical mode at Γ is 96 cm⁻¹, moving the atoms mostly perpendicular to c, with 66% of its kinetic energy on Sr and 21% on O (11% on O1); and the lowest mode of the waves that double the cell, at A, is 55 cm⁻¹, moving the atoms mostly perpendicular to c, with 49% of its kinetic energy on Sr, 31% on O (16% on O1 and 15% on O2) and 13% on Si. A mode can be low because its atoms are heavy, so these shares needn't show which atom is held most loosely.", "At 600 K its phonons are strongly damped. Heat then also shifts their frequencies, which is left out, and can change the value by a third or more.", "A separate calculation of its harmonic spectrum, by frozen waves, found no imaginary mode at its own wavevectors."]}, "run_times": {"this_property": ["Drawing of randomly displaced supercells: 2 s on 4 vCPUs (AMD EPYC).", "r²SCAN single point, 50 runs: from 7 s (120 atoms, 2 k-points) to 20 s (120 atoms, 2×2×2 k-mesh) on 16 vCPUs (AMD EPYC), summing to 8.4 min.", "r²SCAN single point, 12 runs (72 atoms): from 14 s (3 k-points) to 21 s (4 k-points) on 4 vCPUs (AMD EPYC), summing to 3.7 min.", "r²SCAN DFPT permittivity and Born charges with their ground state (24 atoms, 50 k-points, further k-points of its own for the field's response): 14 s on 16 vCPUs (AMD EPYC).", "phono3py and FourPhonon, phonon Boltzmann transport with three-phonon scattering and randomly sampled four-phonon processes, after a fit of force constants to given forces (24 atoms, 243 three-phonon q-points): 7.0 min on 16 vCPUs (Intel Xeon).", "Together these used 4.4 vCPU-hours."]}}